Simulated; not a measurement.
{"formula": "KMo2O2Cl6", "space_group": "C2/m", "property": "Bader charges", "method": {"name": "r²SCAN+U+rVV10 (U = 2.7 eV on Mo), with Bader's analysis of the density", "program": "our DFT code", "known_error": "In our tests on over 100 crystals, our DFT code's and VASP's mean charges of an element differed by 0.01 e in the median, and by about 0.3 e at most, in perchlorates, where our DFT code's match a calculation with all the electrons."}, "notes": ["A Bader charge is not an oxidation state: in a salt it's usually smaller, and in an alloy it also counts how the atoms share the space.", "Our own script averages the atoms' charges, and gives any maximum of the density on a bond between two like atoms of a non-metal or metalloid to those atoms.", "Electrons between the atoms, as in an electride, count as an atom's unless the density has a maximum there.", "The remaining notes are on the crystal's structure and ground state.", "r²SCAN+U+rVV10 can choose the wrong magnetic order, or give one to a crystal that really has none."], "caution": "The crystal's structure or ground state is in some doubt; see the notes after the results.", "values": {"mean_charges_e": {"K": 0.86, "Mo": 2.27, "O": -1.01, "Cl": -0.56}, "mean_basin_volumes_Å3": {"K": 19.8, "Mo": 11.3, "O": 13.7, "Cl": 28.2}}, "structure": {"cell": {"a": 12.244, "b": 3.767, "c": 10.892, "beta": 107.68}, "sites": [["K", "2a", 0, 0, 0], ["Mo", "4i", 0.4966, 0, 0.3293], ["O", "4i", 0.0037, 0, 0.6666], ["Cl", "4i", 0.357, 0, 0.4546], ["Cl", "4i", 0.3515, 0, 0.1272], ["Cl", "4i", 0.3592, 0, 0.7741]], "relaxed_in": "r²SCAN+U+rVV10 (U = 2.7 eV on Mo)", "starting_structure": "a calculated one from the Open Quantum Materials Database"}, "ground_state": {"method": "r²SCAN+U+rVV10", "program": "our DFT code", "energy_above_hull_meV_per_atom": 23, "magnetic_order": "antiferromagnetic", "kind_of_order_is_decided_in_this_method": false}, "notes_on_the_results": {"notes": ["The remaining notes are on the crystal's structure and ground state.", "The magnetic order is undecided, since the lowest states are too close to rank with confidence.", "The ground state's Fermi level lies about 0.6 eV above a gap of about 0.4 eV, with 2 electrons between them for every 22 atoms.", "A U works against bonds between atoms of Mo or W, and favours moments in their place. In this crystal, atoms of Mo or W have moments, and their polyhedra share edges or faces. Not all such neighbours really bond. But if these do, their moments, their couplings and the gap may be false, and a form with shorter bonds may be more stable. An oxide may also seem much more stable than it is: of 36 with such moments, the U lowered the energy above the hull in 28, and by over 100 meV per atom in 11.", "The crystal comes out as a metal with its U, which suits insulators: a U favours moments, and an order of charges or orbitals that would open a gap can be missed."]}, "run_times": {"this_property": ["Our DFT code, r²SCAN+U+rVV10 single point with Bader charges (22 atoms, 256 k-points, spin-polarised): 69 s on 16 vCPUs (AMD EPYC)."]}}